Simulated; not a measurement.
{"formula": "HfTiCo2Cu2Al2", "space_group": "P-4m2", "property": "magnetic moments under pressure", "method": {"name": "r²SCAN, from cells of slightly less and more volume with the shape and atoms relaxed, at 0 K", "program": "dft", "known_error": "In our tests of r²SCAN on three strongly magnetic metals, the net moment's fall with pressure was within 12% of the measured one in two of them, but three times too small in YFe₂, and in 29 crystals whose d ln m/d ln V was 1 or more, another meta-GGA found no magnetic order in half, and typically differed by a factor of two in the rest."}, "notes": ["The values leave out spin–orbit coupling.", "The remaining notes are on the crystal's structure and ground state.", "r²SCAN puts the magnetic metals Cr, Fe and Co too low in energy beside many of their compounds, so one that has been made can seem unstable, most of all where that element is among its competing phases.", "r²SCAN can give a metal moments that are too large, or that the real one lacks, and can choose the wrong order."], "structure": {"cell": {"a": 4.245, "c": 6.052}, "sites": [["Hf", "1a", 0, 0, 0], ["Ti", "1c", 0.5, 0.5, 0.5], ["Co", "2g", 0, 0.5, 0.2633], ["Cu", "2g", 0, 0.5, 0.7372], ["Al", "1b", 0.5, 0.5, 0], ["Al", "1d", 0, 0, 0.5]], "relaxed_in": "r²SCAN", "starting_structure": "a calculated one from the Open Quantum Materials Database"}, "values": {"log_moment_slope_with_log_volume": 1.49, "hydrostatic_bulk_modulus_GPa": 151}, "ground_state": {"method": "r²SCAN", "program": "dft", "energy_above_hull_meV_per_atom": 77, "magnetic_order": "antiferromagnetic"}, "notes_on_the_results": {"notes": ["With 2% less and more volume (steps of 0.02 in ln V), and the shape and atoms relaxed, in the same magnetic order, the pressure changes by +3.15 and −2.89 GPa, which is a bulk modulus of 151 GPa. Each 1% of volume changes a by 0.34% and c by 0.32%.", "The integral of the spin density's size, which is 0.44 μB per atom, changes by −3.02% when squeezed and by +2.92% when stretched, so d ln m/d ln V is 1.49."]}, "run_times": {"this_property": ["r²SCAN relaxation in a fixed cell, 5 runs (32 atoms, 200 k-points, spin-polarised): from 2.1 min (1 step) to 3.8 min (3 steps) on 16 vCPUs (Intel Xeon), summing to 14 min."]}}